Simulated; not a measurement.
{"formula": "Cu4Al", "space_group": "P2_13", "property": "Bader charges", "method": {"name": "r²SCAN, with Bader's analysis of the density", "program": "our DFT code", "known_error": "In our tests on over 100 crystals, our DFT code's and VASP's mean charges of an element differed by 0.01 e in the median, and by about 0.3 e at most, in perchlorates, where our DFT code's match a calculation with all the electrons."}, "notes": ["Sites are numbered by element in the order of the structure's list, and are given only where an element's atoms differ by 0.05 e or more.", "A Bader charge is not an oxidation state: in a salt it's usually smaller, and in an alloy it also counts how the atoms share the space.", "Our own script averages the atoms' charges, and gives any maximum of the density on a bond between two like atoms of a non-metal or metalloid to those atoms.", "Electrons between the atoms, as in an electride, count as an atom's unless the density has a maximum there.", "The remaining notes are on the crystal's structure and ground state.", "A real form can lie above another if it is made at high pressure or temperature. DFT can also misrank two forms, as r²SCAN puts rutile above anatase, and hcp Co above bcc."], "caution": "The crystal's structure or ground state is in some doubt; see the notes after the results.", "structure": {"cell": {"a": 6.247}, "sites": [["Cu", "4a", 0.0587, 0.0587, 0.0587], ["Cu", "12b", 0.0493, 0.8748, 0.7023], ["Al", "4a", 0.6899, 0.6899, 0.6899]], "relaxed_in": "r²SCAN", "starting_structure": "a calculated one from the Materials Project"}, "values": {"mean_charges_e": {"Cu": -0.43, "Al": 1.72}, "charges_of_unlike_sites_e": {"Cu1": -0.99, "Cu2": -0.24}, "mean_basin_volumes_Å3": {"Cu": 13.6, "Al": 6.5}}, "ground_state": {"method": "r²SCAN", "program": "our DFT code", "energy_above_hull_meV_per_atom": 39, "magnetic_order": "none"}, "notes_on_the_results": {"notes": ["The remaining notes are on the crystal's structure and ground state.", "Another structure of this formula, one built by analogy with a form of CuAu₃Al, in space group P2_1/m, lies 38 meV per atom below the crystal."]}, "run_times": {"this_property": ["Our DFT code, r²SCAN single point with Bader charges (20 atoms, 432 k-points): 2.1 min on 4 vCPUs (Intel Xeon)."]}}